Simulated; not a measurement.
{"formula": "BiSbBr6", "space_group": "C2", "property": "relaxed structure and formation energy", "method": {"name": "r²SCAN+rVV10", "program": "dft", "known_error": "On layered crystals in our tests, it missed measured formation enthalpies by 0.08 eV per atom and volumes by 1.9% on average. Its competing phases and elements may have used any of our builds. Put on one zero, their energies agreed within 0.13 meV per atom in nine of ten, but about one magnetic run in fifty ended in another state."}, "notes": ["A learned potential took the relaxation's first steps, and DFT finished it. No distortion of lower symmetry was looked for, except any that an order of spins or orbitals brings, so the crystal may be unstable against one.", "The values with spin–orbit coupling rest on a further run, with no atom moved. All the others leave it out. In our tests on four compounds of Pb, formation energies lay 0.12 eV per atom below measured enthalpies on average without the coupling, and 0.03 below with it.", "The hull is built from a list of measured and predicted phases of these elements, in the same method. Most of those were relaxed by a learned potential and then loosely by DFT, which in a few left the potential's cell as it was.", "Without spin–orbit coupling, which lowers free atoms of Tl, Pb, Bi and Po, the cohesive energy is too high.", "A label such as Br1 counts that element's sites, in the structure's order.", "Through its 6 Br, Bi shares edges with 3 Sb. Through its 6 Br, Sb shares edges with 3 Bi.", "Our list of phases has no other structure of this formula, so none was compared.", "Without spin–orbit coupling, the gap in r²SCAN+rVV10 of a compound of Pb, Bi or Po can be far wider than the real one, as it is in PbTe and Bi₂Te₃.", "With spin–orbit coupling a gap in r²SCAN+rVV10 is usually too narrow, so it needn't be nearer the real one than the gap without."], "structure": {"cell": {"a": 7.05, "b": 12.215, "c": 6.809, "beta": 110}, "sites": [["Bi", "2a", 0, 0, 0], ["Sb", "2a", 0, 0.3327, 0], ["Br", "4c", 0.2426, 0.3345, 0.746], ["Br", "4c", 0.2424, 0.1692, 0.261], ["Br", "4c", 0.251, 0.9948, 0.7446]], "relaxed_in": "r²SCAN+rVV10", "before_relaxation": {"source": "a calculated one from the Open Quantum Materials Database", "space_group": "C2", "cell": {"a": 7.187, "b": 12.485, "c": 7.088, "beta": 110.36}, "sites": [["Bi", "2a", 0, 0, 0], ["Sb", "2a", 0, 0.3328, 0], ["Br", "4c", 0.234, 0.3404, 0.7501], ["Br", "4c", 0.2394, 0.1698, 0.2486], ["Br", "4c", 0.244, 0.989, 0.7497]]}}, "values": {"formation_energy_eV_per_atom": -0.727, "energy_above_hull_meV_per_atom": 12, "cohesive_energy_eV_per_atom": 2.51, "band_gap_eV": 2.55, "gap_is_direct": true, "least_direct_gap_eV": 2.55, "density_g_per_cm3": 4.88, "volume_Å3_per_atom": 34.44, "magnetic_order": "none", "formation_energy_with_spin_orbit_eV_per_atom": -0.675, "band_gap_with_spin_orbit_eV": 1.97, "least_direct_gap_with_spin_orbit_eV": 1.97, "dimensions_of_bonding": 2, "is_polar": true, "nearest_neighbours_Å": {"Sb–Br": 2.82, "Bi–Br": 2.87}, "neighbours": {"Bi": "6 Br (4 at 2.87 and 2 at 2.88 Å) [BiBr₆ octahedron]", "Sb": "6 Br (4 at 2.82 and 2 at 2.83 Å) [SbBr₆ octahedron]", "Br1": "1 Sb at 2.82 Å and 1 Bi at 2.87 Å (Sb–Br–Bi 92°)", "Br2": "1 Sb at 2.83 Å and 1 Bi at 2.88 Å (Sb–Br–Bi 91°)", "Br3": "1 Sb at 2.82 Å and 1 Bi at 2.87 Å (Sb–Br–Bi 91°)"}, "lowest_mixture_of_other_formulas": [{"formula": "BiBr3", "space_group": "C2/m", "share_of_atoms": 0.5, "formation_energy_eV_per_atom": -0.814, "structure_is_from": "the Materials Project"}, {"formula": "SbBr3", "space_group": "Pnma", "share_of_atoms": 0.5, "formation_energy_eV_per_atom": -0.663, "structure_is_from": "the Materials Project"}], "energy_above_that_mixture_meV_per_atom": 12}, "notes_on_the_results": {"notes": ["The strongest bonds, judged by their lengths, form layers, and the shortest contact between those is Br–Br at 3.87 Å.", "The formation energy is relative to rhombohedral Bi, rhombohedral Sb and solid Br₂.", "No moments survive from a start with parallel spins.", "The band gap is direct, at the zone-boundary point k = (0, 0, 0.5). Here k is in the reciprocal axes of the conventional cell."]}, "run_times": {"relaxation_and_ground_state": ["The learned potential PET-MAD, first guess at the structure, which DFT may not use (8 atoms): 13 s on 4 vCPUs (Intel Xeon).", "r²SCAN+rVV10 single point, 2 runs (8 atoms): 9 s (3×3×3 k-mesh) and 17 s (36 k-points, spin-polarised) on 4 vCPUs (Intel Xeon).", "r²SCAN+rVV10 relaxation (8 atoms, 36 k-points, 6 steps): 38 s on 4 vCPUs (Intel Xeon).", "r²SCAN+rVV10 relaxation (8 atoms, 135 k-points, 5 steps): 18 s on 16 vCPUs (Intel Xeon).", "r²SCAN+rVV10 single point with band energies (8 atoms, 36 k-points, bands at 65 k-points): 12 s on 16 vCPUs (Intel Xeon).", "r²SCAN+rVV10 single point with band energies (8 atoms, 36 k-points, bands at 5 k-points): 18 s on 4 vCPUs (Intel Xeon).", "r²SCAN+rVV10+SOC single point with band energies, 2 runs (8 atoms, 3×3×3 k-mesh): 8 s (bands at 10 k-points) and 12 s (with a search for the band edges over many further k-points) on 16 vCPUs (Intel Xeon).", "Together these used 20 vCPU-minutes."]}}